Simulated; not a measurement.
{"formula": "MnRh4AuGa2", "space_group": "P4/mmm", "property": "magnetic ground state among collinear orders", "method": {"name": "r²SCAN", "program": "dft", "known_error": "On metals of V to Ni other than oxides and halides in our tests, it told rightly whether a magnet has a net moment or is an antiferromagnet in 82 of 96, made strong magnets' net moments 14% too large on average, and gave moments to 13 of 22 that have no magnetic order. Its competing phases and elements may have used any of our builds. Put on one zero, their energies agreed within 0.13 meV per atom in nine of ten, but about one magnetic run in fifty ended in another state."}, "notes": ["The moments are spins alone, and a site's is that within a sphere whose radius is about 0.4 of its atom's shortest bond.", "A label such as Ga2 counts that element's sites, in the structure's order.", "The values with spin–orbit coupling rest on a further run, with no atom moved and the spins started along c. All the others leave it out.", "Moments that are too large can reverse the polarisation's sign, as they do in iron.", "In our tests r²SCAN made most magnetic metals' net moments too large, a few by over half. A weak moment can be several times too large, and even a large one may not be real."], "caution": "Some of these results are doubtful; see the notes after them.", "structure": {"cell": {"a": 4.287, "c": 6.204}, "sites": [["Mn", "1a", 0, 0, 0], ["Rh", "4i", 0, 0.5, 0.2398], ["Au", "1d", 0.5, 0.5, 0.5], ["Ga", "1b", 0, 0, 0.5], ["Ga", "1c", 0.5, 0.5, 0]], "relaxed_in": "r²SCAN", "starting_structure": "a calculated one from the Open Quantum Materials Database"}, "values": {"magnetic_order": "ferromagnetic", "kind_of_order_is_decided_in_this_method": false, "net_moment_μB_per_formula_unit": 5.47, "magnetisation_T": 0.56, "site_moments_μB": {"Mn": 3.86, "Rh": 0.41, "Au": 0.08, "Ga2": -0.04}, "spin_polarisation_at_fermi_level_percent": -46, "with_spin_orbit": {"sizes_of_spin_moments_μB": {"Mn": 3.85, "Rh": 0.39}, "net_spin_moment_μB_per_formula_unit": 5.36}, "without_it_on_the_same_k_points": {"sizes_of_spin_moments_μB": {"Mn": 3.85, "Rh": 0.39}, "net_spin_moment_μB_per_formula_unit": 5.36}, "list_of_orders": [{"order": "parallel spins", "energy_meV_per_magnetic_atom": 0}, {"order": "spins opposed in 1/4 of the Mn–Mn pairs at 4.29 Å and none at 6.20 Å", "energy_meV_per_magnetic_atom": 5.9}, {"order": "spins opposed in half of the Mn–Mn pairs at 4.29 Å and all at 6.20 Å", "energy_meV_per_magnetic_atom": 9.9}, {"order": "spins opposed in half of the Mn–Mn pairs at 4.29 Å and none at 6.20 Å", "energy_meV_per_magnetic_atom": 24}, {"order": "spins opposed in all of the Mn–Mn pairs at 4.29 Å and none at 6.20 Å", "energy_meV_per_magnetic_atom": 74}]}, "ground_state": {"method": "r²SCAN", "program": "dft", "energy_above_hull_meV_per_atom": 102}, "notes_on_the_results": {"notes": ["By their coarse meshes of k-points, the list's energies can be several meV off.", "The polarisation is averaged over about 0.1 eV, and is negative since it favours the minority spin.", "The magnetic order is undecided, since the lowest states are too close to rank with confidence. One of them has opposed spins and no net moment, and the values are for another.", "This is the lowest state found from eight collinear starts. The list's distances and energies, per Mn, are from rougher runs with fewer k-points, on the structure relaxed from parallel spins. With the two compared states relaxed and with the full k-points, the best other state (spins opposed in half of the pairs at 4.29 Å and all at 6.20 Å) lies 2.7 meV per Mn higher. The list leaves out further states, from +25 up."]}}